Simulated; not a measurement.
{"formula": "EuCuCmTe3", "space_group": "Cmcm", "property": "Mössbauer parameters", "of": {"nucleus": "151Eu"}, "method": {"name": "r²SCAN+rVV10", "program": "dft", "known_error": "In our tests its isomer shifts missed 26 measured ones by 1.3 mm/s on average, of a range of 14."}, "notes": ["The parameters are for atoms at rest. Velocities are for the γ ray of 21.54 keV. The coupling is eQVzz, for the ground level's tabulated quadrupole moment Q of +903 mb (Stone, IAEA, INDC(NDS)-0833, 2021).", "The isomer shift is against EuF₃, from the density at the nucleus by a straight line that is fitted to the measured shifts of 26 sites. It spreads the shifts of Eu(II) about half as widely again as they are measured. For Eu(III) it has held only in oxides and a fluoride. Beside Cl and Br, r²SCAN left that ion partly divalent, and its shift 4 mm/s too low. We haven't compared this nucleus's calculated couplings with measured ones.", "Spin–orbit coupling is left out, which can move the gradients at and beside Eu, Cm and Te. In our tests it moved some heavy elements' by next to nothing, and Bi's in Bi₂Se₃ by over half.", "The gradients are those of the magnetic state, whose order, uneven filling of the orbitals or slight distortion can give a site a gradient or an asymmetry that the structure's symmetry forbids.", "The remaining notes are on the crystal's structure and ground state.", "Nearly all the compounds of Cm from which the hull is built are copies of like elements' compounds, so a missing competing phase is likelier than usual.", "r²SCAN can make the volume of a compound of divalent Eu 5% too small.", "r²SCAN puts europium's filled 4f states too high, so the real gap may be much wider than r²SCAN's.", "With spin–orbit coupling a gap in r²SCAN+rVV10 is usually too narrow, so it needn't be nearer the real one than the gap without.", "r²SCAN+rVV10 can choose the wrong magnetic order, or give one to a crystal that really has none."], "caution": "The crystal's structure or ground state is in some doubt; see the notes after the results.", "structure": {"cell": {"a": 4.322, "b": 14.263, "c": 11.422}, "sites": [["Eu", "4c", 0, 0.2454, 0.25], ["Cu", "4c", 0, 0.5287, 0.25], ["Cm", "4a", 0, 0, 0], ["Te", "4c", 0, 0.9185, 0.25], ["Te", "8f", 0, 0.3551, 0.5712]], "relaxed_in": "r²SCAN+rVV10", "starting_structure": "a guess, made by putting other elements into another crystal's structure, with its cell estimated from like compounds, by learned potentials and a fit to DFT's volumes"}, "values": {"sites": {"Eu": {"isomer_shift_mm_per_s": -13.0, "quadrupole_coupling_mm_per_s": -7.77, "Vzz_1e21_V_per_m2": -6.18, "asymmetry": 0.26, "Vzz_axis": "along a"}}}, "ground_state": {"method": "r²SCAN+rVV10", "program": "dft", "energy_above_hull_meV_per_atom": 0, "magnetic_order": "ferrimagnetic", "kind_of_order_is_decided_in_this_method": false}, "notes_on_the_results": {"notes": ["No hyperfine field is given, since in our tests at Eu and Gd its contact part was 3 to 8 times the whole measured field.", "The remaining notes are on the crystal's structure and ground state.", "The magnetic order is undecided, since the lowest states are too close to rank with confidence.", "The gap depends on the order: in r²SCAN+rVV10 and on the same k-points, another state, with opposed spins and no net moment, has a gap that is 0.05 eV wider."]}, "run_times": {"this_property": ["r²SCAN+rVV10 single point with electric field gradients (12 atoms, 108 k-points, spin-polarised): 2.1 min on 16 vCPUs (Intel Xeon)."]}}